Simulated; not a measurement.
{"formula": "BaAgSeF", "space_group": "P4/nmm", "property": "point defect", "of": {"defect": "N on Se's site"}, "method": {"name": "r²SCAN supercell at one k-point, searched from several starting structures in PBEsol, corrected for its size, and set against HSE06's band edges", "program": "VASP 6.6.1, with our DFT code for the band edges and the permittivity, and pydefect 0.10.1 for the correction", "known_error": "Twenty-four acceptors' levels were 0.26 eV from measured ones on average, and mostly too deep; formation energies were 0.5 eV off for Schottky and Frenkel pairs, nearly all in halides, and a like calculation of neutral oxygen vacancies was 0.8 eV off."}, "notes": ["Charges from +3 to −1 were calculated, in a supercell of 48 atoms whose images lie 9.7 Å apart. There, at one mean-value k-point, away from Γ, VASP relaxed 16 defect structures with PBEsol, and then, with r²SCAN, the best at each charge that the defect held. A relaxation stops, often at its first step in the second functional, once it is predicted to gain under 4 meV more in the first or 8 meV in the second, and that gain is counted. One that runs out of steps may have up to 50 meV left. The size correction (after Kumagai and Oba) uses a static permittivity of 12.7 to 14.8 by axis.", "F₂ and N₂ are taken as no richer than at 1000 K and 1 bar, and all else is at 0 K.", "The remaining notes are on the crystal's structure and ground state.", "r²SCAN puts Cu's and Ag's filled d levels too high, so such a compound's gap is typically 0.6 to 1.1 eV too narrow, and can close."], "caution": "Some of these results are doubtful; see the notes after them.", "values": {"host_band_gap_eV": 2.27, "stable_charges": [1, 0, -1], "transition_levels": [{"charges": "+1/0", "above_valence_band_eV": 0.28, "below_conduction_band_eV": 1.98}, {"charges": "0/-1", "above_valence_band_eV": 1.25, "below_conduction_band_eV": 1.02}], "formation_energy_with_fermi_level_at_valence_band_top_eV": {"+1": 4.42, "0": 4.71, "-1": 5.96}, "formation_energy_with_fermi_level_in_mid_gap_eV": 4.71, "growth_for_these_energies": {"favours_the_defect": "most", "chemical_potentials_from_elements_at_0_K_eV": {"N": -1.03, "Se": -0.92}, "in_equilibrium_with": ["elemental Ag", "N₂ gas at 1000 K and 1 bar", "solid BaF₂ from the Materials Project", "solid BaSe from the Materials Project"]}, "unpaired_electrons": {"+1": 2, "0": 1, "-1": 0}, "capture_of_a_carrier": {"charge_before": -1, "captures": "hole", "zero_phonon_line_eV": 1.24, "relaxation_energy_eV": 0.7, "mean_phonon_energy_meV": 9, "huang_rhys_factor": 76.3, "classical_barrier_to_nonradiative_capture_eV": 0.11, "emission_peak_if_radiative_eV": 0.54, "emission_width_at_300_K_eV": 0.45}}, "structure": {"origin_choice": 2, "cell": {"a": 4.354, "c": 9.489}, "sites": [["Ag", "2a", 0.75, 0.25, 0], ["Ba", "2c", 0.25, 0.25, 0.3411], ["Se", "2c", 0.25, 0.25, 0.8185], ["F", "2b", 0.75, 0.25, 0.5]], "relaxed_in": "r²SCAN", "starting_structure": "a calculated one from the Materials Project"}, "ground_state": {"method": "r²SCAN", "program": "our DFT code", "energy_above_hull_meV_per_atom": 0, "magnetic_order": "none"}, "notes_on_the_results": {"notes": ["Aligned by the mean electrostatic potential, HSE06's valence-band top lies 0.39 eV below r²SCAN's, and its conduction-band bottom 0.17 eV above r²SCAN's, whose gap is 1.71 eV with the supercell's settings. Unless it is said below, a deep level stays put while those edges move, so its depth changes by that edge's shift.", "At a charge of −1, it has 4 Ag at 2.29 to 2.41 Å and 4 Ba at 3.37 to 3.40 Å, where Se had 4 Ag at 2.78 Å and 4 Ba at 3.43 Å. At a charge of 0, with one unpaired electron and 80% of the atoms' spin on one N, it has 3 Ag at 2.19 to 2.99 Å and 4 Ba at 3.15 to 3.44 Å, where Se had 4 Ag at 2.78 Å and 4 Ba at 3.43 Å (of which 1 Ag is now 3.26 Å away), and 2 Ag atoms have moved 0.7 Å towards the defect's site. At a charge of +1, with two unpaired electrons and 54% of the atoms' spin on one N, it has 4 Ag at 2.20 to 2.31 Å, where Se had 4 Ag at 2.78 Å and 4 Ba at 3.43 Å (of which 4 Ba are now 3.85 Å away), and lies 0.7 Å off the site.", "At a charge of −1 the defect can capture a hole from the valence-band top, which frees 1.24 eV. The atoms then move, by 11.9 amu^½ Å in mass-weighted distance, and give 0.70 eV to phonons, so the emission peaks at 0.54 eV. Of that relaxation, 0.23 eV is the correction for the cell's size, mostly for the ions' polarisation beyond it. The motion and its forces are only those within the cell. By the forces that set off that motion, the phonons' mean energy is 9 meV, and so the Huang–Rhys factor is 76. That makes the band 0.19 eV wide at half its height in the cold, and 0.45 eV at 300 K. The two states' parabolas cross 0.11 eV up, which is the classical barrier to capture without light. Any error in HSE06's gap passes into these energies. Stiff modes rule the phonons' mean energy, so the Huang–Rhys factor is a lower bound. In our tests in GaN, this method's emission peaks were 0.15 to 0.9 eV too low.", "With the Fermi level at the valence-band top, the formation energy is 5.92 eV at a charge of +3. By these runs that charge is never stable, and in a larger cell the defect may not keep it.", "The level (+1/0) lies inside r²SCAN's own valence band, and would leave the gap if it moved with that edge to HSE06's. Each charge's spin was chosen at a k-point that splits degenerate levels, and in PBEsol unless another came close there, so a higher one may be the true one. Only the nearest neighbours are listed, so longer bonds may be left out."]}, "run_times": {"this_property": ["Our DFT code, r²SCAN single point (8 atoms, 64 k-points): 11 s on 4 vCPUs (AMD EPYC).", "Our DFT code, HSE06 single point (8 atoms, 64 k-points): 13 s on 16 vCPUs (AMD EPYC).", "Our DFT code, r²SCAN single point with band energies (8 atoms, 147 k-points, bands at 4 k-points): 11 s on 4 vCPUs (AMD EPYC).", "Our DFT code, r²SCAN DFPT Γ-point phonons, permittivity and Born charges with their ground state (8 atoms, 72 k-points, further k-points of its own for the field's response): 31 s on 16 vCPUs (AMD EPYC).", "pydefect, finite-size charge corrections, 17 runs: 1 to 5 s each on 4 vCPUs (AMD EPYC), summing to 47 s.", "Its runs, timed or not, include those on the perfect crystal, and any on an element, but not those behind its hull of competing phases."]}}